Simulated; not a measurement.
{"film": "amorphous In–Ga–Zn oxide (In:Ga:Zn = 1:3:2)", "defect": "one added H", "series": "Added H atoms in amorphous In–Ga–Zn oxide (In:Ga:Zn = 1:3:2), from site to site", "method": "Plane-wave PAW DFT in our DFT code, at the one k-point (¼, ¼, ¼) and at the film's own fixed lattice. r²SCAN found the structures, with the middle of a smooth cutoff at 330 eV in the searches and then at 540 eV. HSE06, DD-PBE0 and HISS are single points at those structures, at 510 eV. DD-PBE0 has 1/ε∞ = 0.294 of exact exchange, by the film's calculated ε∞, and HISS is a double range-separated hybrid. An even number of electrons was relaxed without spin, and then tested for a lower magnetic state in r²SCAN, but in the hybrids only at saddles with a narrow gap. \"HSE06, relaxed\" is no single point, but has each structure converged again in HSE06. At each charge DFT relaxed starting structures about the site, and for a full shell that stayed there a learned potential proposed more. The lowest form at the site was taken, which needn't be the lowest in the cell. Where hops were searched, it then settled, step by step, into any lower minimum that it reaches with its electrons kept, either over less than 0.2 eV or, if that minimum is no hop away, by a way no higher than its lowest hop. Values are for the settled form unless they say otherwise. H was searched throughout one sphere, of radius 3.5 Å about an O, so its forms lie at different places. At +1 it's a hydroxyl. At −1 it was searched as H⁻ on metal, and separately as a hydroxyl beside two electrons that metals trap within 4.2 Å of the H, and a level takes the lower of those in each method unless it says otherwise. That second search mostly began by drawing two metals together as the O between them made way. It had no learned potential, hops or settling, so how fast its form arises is unknown, and charge 0 wasn't started from it. A formation energy has the Fermi level at the conduction edge, counts O from ½O₂ and H from ½H₂ at rest, and has Kumagai and Oba's correction for a charge's images. A level (q/q′) is the Fermi level at which those charges tie. Levels are counted from the same method's conduction edge in the perfect cell, with its atoms at rest, so a negative one is in the gap and a positive one in the band. That edge is at Γ, from a 2×2×2 mesh. Electrons that spread over more than a quarter of the atoms are the band's, and give no value. Atoms' shares and charges, lengths and harmonic wavenumbers are r²SCAN's. A free energy adds the ideal gas and three modes for each atom that comes or goes, and no other change in the film's vibrations or edges. To see whether the glass itself had relaxed, each full shell's form was undone, with any missing O put back in the best of up to 25 holes. A form one hop away wasn't, and may include such a gain. It's the end of one of the lowest few hops, and others may end lower. In, Ga and Zn count as bonded to O within 2.65, 2.35 and 2.5 Å, and to H within 2.45, 2.2 and 2.25. A bond to O is broken or made if it passes that by 0.15 Å on both sides. Coordinates are in Å from the O, the vacant site, the H or the middle of two H.", "film's_making": "The film is modelled by 8 cubic, periodic and stoichiometric cells of 168 atoms, with no surface and no hydrogen of their own. A learned potential cooled each from a melt, at 10 K/ps from 1,900 to 700 K, at no pressure. r²SCAN relaxed the cells to zero pressure, though a cube keeps a shear stress of about 1 GPa, and aged them: it put a vacancy (neutral, and +2) or a proton at each O, or a hydride beside each metal atom, relaxed, undid that and relaxed again, and kept any form that was over 0.04 eV lower with no O–O or metal–metal bond. A wider search can still find lower ones. A sputtered or ALD film isn't made so, and its structure may differ.", "known_errors": "At 34 sites r²SCAN's search was repeated with twice the effort and another seed. Of their 60 forms, 49 kept their energy within 0.05 eV. Seven came out lower, by up to 0.4 eV (about 30% of r²SCAN's gap), and four higher, by up to 0.75. Forms in five compositions were relaxed again in cells eight times as large, in r²SCAN at the lower cutoff and with no new search. Some bare vacancies then gave their electrons to the band, and fell by 0.4 to 1.5 eV (30% of r²SCAN's gap or more), so the small cell can hold forms that a film wouldn't. They were all three neutral ones whose filled level lay within 0.3 eV of the conduction edge, three of 13 from there to 0.7, and seven of nine at +1 within 0.6, but none of 13 deeper forms. With electrons kept at the defect, 39 levels moved by 0.05 eV (root mean square; 4% of that gap), and 81 formation energies by 0.06, but 20 others, in which more than five atoms move over 0.5 Å, by 0.18 (15%). At the same structures, 16 r²SCAN levels differed in VASP by 0.04 eV, and 40 formation energies by 0.07 (root mean squares; 3 and 5% of the gap). From each method's conduction edge, 29 levels lay on average 0.57 eV higher in r²SCAN than in the RPA with G₀W₀'s edge, and 0.40 higher in HSE06 (19 and 14% of G₀W₀'s gap). DD-PBE0's and HISS's differed from the RPA's by 2 and 5% of it (root mean squares), though their gaps are 17% wider. Those tests were made before the hydroxyl was searched at −1. With about twice the starts its energy stayed within 0.05 eV at 17 of 24 sites, fell at six, by up to 0.3 eV (about 25% of r²SCAN's gap), and rose at one, by 0.4. A site then also starts from the whole cell's other minima, which lowered about one in eight, by a median of 0.3 eV and up to 1.2. Others may be missed by as much. In cells eight times as large, 20 forms with two electrons trapped beside one H were relaxed again too. Five of the nine whose filled level lay over r²SCAN's conduction edge or within 0.3 eV of it gave them to the band, but none of 11 deeper ones. With their electrons kept, their levels moved by 0.05 eV (root mean square; 3% of r²SCAN's gap). With the hydroxyl, 13 r²SCAN levels differed in VASP by 0.02 eV (2% of the gap), and 11 lay on average 0.57 eV over the RPA's, HSE06's 0.36 over, DD-PBE0's 0.04 under and HISS's 0.06 over (19, 12, 1 and 2% of G₀W₀'s gap). The correction for images puts its whole charge at the H, which by a model of two point charges lowers its level by about 0.02 eV.", "lab_check": "We found no measured thermodynamic level or formation energy of this defect in an amorphous film, so those and their trends with composition are unchecked. r²SCAN and HSE06 make H a shallow donor in crystalline ZnO, In₂O₃ and β-Ga₂O₃, as H or muonium is observed to be, while DD-PBE0 and HISS put its (+1/−1) level 0.3 eV under β-Ga₂O₃'s conduction edge. In dense amorphous InGaZnO₄ each method makes the lowest H⁺ stabler than the lowest H⁻ up to the conduction edge, in all eight cells, and in HSE06 no neutral atom was stable at any of 58 sites, as measured carriers and muons imply. A hydroxyl beside two trapped electrons, which was searched after that check, is stabler than the cell's lowest H⁺ at the edge in one of them in DD-PBE0 and HISS, and in none in r²SCAN or HSE06. With no bar set, H⁻'s filled level there (at the 50 or so sites where it stood out from the valence band) was on average 27% shallower in HSE06 than a measured state that grows with H but may be OH's, and 3 to 6% deeper in HISS and DD-PBE0. Five of hydrogen's harmonic wavenumbers in crystalline ZnO and In₂O₃ were 5.3% from measured ones in r²SCAN (root mean square, with the stretches' anharmonicity taken out), which just misses our bar of 5%. HSE06's gap of amorphous InGaZnO₄ is 21% under measured ones, and DD-PBE0's and HISS's are 8 to 9% over.", "cell": {"atoms": "In12 Ga36 Zn24 O96", "side_Å": 12.93, "film's_density_g/cm³": 5.48}, "site": "cell 7, site 80, an O that was chosen at random, apart from its cell's others", "cell's_gap_eV": {"r²SCAN": 1.64, "HSE06": 2.83, "DD-PBE0": 3.98, "HISS": 3.75, "HSE06, relaxed": 2.88}, "calculated_static_permittivity_in_the_correction": 11.3, "charges": [{"charge": "+1", "starting_structures": "62, of which 6 went to another place or bonding", "hydrogen_is": "a hydroxyl", "hydrogen": [{"nearest_O_Å": 1.007, "next_O_Å": 1.65, "between_those_O_Å": 2.63, "nearest_O's_metals": "Ga at 1.88 Å (4 O), In at 2.14 Å (5 O)", "Bader_charge_e": 0.64}], "from_the_chosen_site_Å": 3.06, "film's_change": {"furthest_move": "O by 0.48 Å", "bonds_broken": "1 Zn–O"}, "atoms_within_3.5_Å_xyz": "H 0.00 0.00 0.00; O 0.69 0.73 0.07; O -1.17 -1.12 0.29; Ga -0.13 2.39 0.37; In 2.32 0.36 -1.27; In -0.48 -1.29 2.31; O 2.27 -1.65 -0.75; Ga -1.40 -2.47 -0.95; O 0.93 0.39 -2.90; O 1.14 -0.08 2.92; O -1.11 2.87 -1.13; Zn -3.20 -0.77 0.07; O -0.65 2.48 2.08; Zn 2.72 0.66 2.00; O 0.92 -2.85 1.70", "H's_wavenumbers_cm⁻¹": [2887, 1209, 980], "formation_energy_eV": {"r²SCAN": -0.73, "HSE06": -0.48, "DD-PBE0": 0.01, "HISS": -0.08, "HSE06, relaxed": -0.46}, "of_which_the_images'_correction_in_r²SCAN_eV": 0.14, "to_add_for_a_free_energy_eV": {"for its H, against 0.05 bar of H₂": {"100 °C": 0.43, "250 °C": 0.56}}}, {"charge": "0", "searched_without": "any start from the hydroxyl beside trapped electrons, which with one electron may be a form too, and the lowest", "starting_structures": "2, of which 1 trapped their charge elsewhere in the film and 1 gave electrons to the conduction band", "no_form": "r²SCAN found none here, and the hybrids weren't tried."}, {"charge": "−1", "searched_as": "H⁻ on metal", "starting_structures": "45, of which 13 went to another place or bonding and 3 gave electrons to the conduction band", "hydrogen_is": "H on metal", "hydrogen": [{"nearest_O_Å": 2.469, "its_metals": "In at 1.84 Å (4 O), In at 2.29 Å (5 O)", "Bader_charge_e": -0.47}], "from_the_chosen_site_Å": 4.13, "film's_change": {"furthest_move": "O by 1.20 Å", "move_over_0.5_Å": "6 O, 1 Ga, 2 In and 1 Zn", "bonds_broken": "2 In–O, 2 Ga–O and 1 Zn–O", "bonds_made": "3 In–O, 1 Ga–O and 2 Zn–O"}, "atoms_within_3.5_Å_xyz": "H 0.00 0.00 0.00; In -0.97 1.56 0.06; In 0.36 -2.11 -0.79; Ga -0.34 -0.73 2.29; O 1.48 -0.55 -1.89; O -0.64 -2.14 1.06; O -0.97 1.03 2.21; Ga 0.56 0.90 -2.53; O 0.44 2.41 -1.31; O -2.72 0.63 -0.53; O 1.50 -0.70 2.43; O -1.23 0.40 -2.80; Ga -2.50 -0.71 -1.77; O -1.33 -2.14 -2.02; Zn 3.07 -0.80 -0.72; O 2.28 -2.55 -0.03; Ga 2.77 0.59 2.02", "H's_wavenumbers_cm⁻¹": [1446, 817, 582], "highest_filled_Kohn–Sham_level_with_over_8%_on_H,_where_near_or_over_the_valence_edge_eV": {"r²SCAN": -1.41, "HSE06": -2.33, "DD-PBE0": -3.42, "HISS": -3.14, "HSE06, relaxed": -2.33}, "formation_energy_eV": {"r²SCAN": 1.23, "HSE06": 1.11, "DD-PBE0": 0.69, "HISS": 0.97, "HSE06, relaxed": 1.08}, "of_which_the_images'_correction_in_r²SCAN_eV": 0.09}, {"charge": "−1", "searched_as": "a hydroxyl beside two trapped electrons", "starting_structures": "96, of which 39 gave electrons to the conduction band, 19 went to another place or bonding and 8 trapped their charge elsewhere in the film. The structure given was relaxed from a minimum of another search in this cell", "hydrogen_is": "a hydroxyl", "hydrogen": [{"nearest_O_Å": 0.974, "next_O_Å": 1.78, "between_those_O_Å": 2.65, "nearest_O's_metals": "Ga at 1.93 Å (3 O), Zn at 2.05 Å (4 O)", "Bader_charge_e": 0.59}], "trapped_electrons": {"of_the_highest_filled_level": "Ga with 3 O has 20% (and gains 0.61 e), In with 4 O has 17% (and gains 0.54 e)", "closest_of_those_metals": "Ga–In at 2.68 Å, against 3.42 in the perfect film"}, "from_the_chosen_site_Å": 3.5, "film's_change": {"furthest_move": "O by 2.39 Å", "move_over_0.5_Å": "6 O, 2 Zn and 1 Ga", "bonds_broken": "2 In–O, 1 Ga–O and 4 Zn–O", "bonds_made": "3 In–O and 4 Zn–O"}, "atoms_within_3.5_Å_xyz": "H 0.00 0.00 0.00; O -0.52 0.82 -0.10; O 0.03 -1.67 0.62; Ga 0.73 2.29 -0.03; Ga -0.71 -2.08 -1.02; Zn -2.44 0.10 -0.12; In 0.43 -0.69 2.48; O -2.40 -1.47 -1.19; O -1.33 0.42 2.75; O 0.18 -1.72 -2.58; O 2.96 -0.90 -0.59; In 2.90 1.18 -1.15; O 0.32 3.01 1.69", "H's_wavenumbers_cm⁻¹": [3501, 1098, 666], "trapped_electrons'_Kohn–Sham_level_eV": {"r²SCAN": -1.04, "HSE06": -1.78, "DD-PBE0": -2.79, "HISS": -2.38, "HSE06, relaxed": -1.82}, "formation_energy_eV": {"r²SCAN": 0.69, "HSE06": 0.57, "DD-PBE0": 0.15, "HISS": 0.44, "HSE06, relaxed": 0.55}, "of_which_the_images'_correction_in_r²SCAN_eV": 0.07, "relaxed_at_+1,_in_r²SCAN_at_the_lower_cutoff": {"over_the_form_given_at_+1_eV": 0.54, "film's_furthest_atom_from_its_first_place_Å": 1.22}}], "level_(+1/−1)_from_the_conduction_edge_eV": {"r²SCAN": 0.71, "HSE06": 0.52, "DD-PBE0": 0.07, "HISS": 0.26, "HSE06, relaxed": 0.5}, "that_level_with_each_form_at_−1_eV": {"searched as H⁻ on metal": {"r²SCAN": 0.98, "HSE06": 0.79, "DD-PBE0": 0.34, "HISS": 0.52, "HSE06, relaxed": 0.77}, "searched as a hydroxyl beside two trapped electrons": {"r²SCAN": 0.71, "HSE06": 0.52, "DD-PBE0": 0.07, "HISS": 0.26, "HSE06, relaxed": 0.5}}, "stable_charge_at_the_conduction_edge,_before_any_hop": {"r²SCAN": "+1", "HSE06": "+1", "DD-PBE0": "+1", "HISS": "+1", "HSE06, relaxed": "+1"}, "those_methods_agree_on_it": true, "notes": ["In the first form at −1, it settled outside the places or the bonding that were searched, and the values are for where it went.", "In the first form at −1, the film doesn't go back once the defect is undone, but in r²SCAN stays 0.16 eV over where it began.", "In the second form at −1, a start whose charge was trapped further off, and so doesn't count as this defect's, lay 0.3 eV lower in the search.", "In the second form at −1, the film doesn't go back once the defect is undone, but in r²SCAN stays 1.35 eV over where it began."], "note_on_the_runs": "A run of rough relaxations has up to four, with the time of all and the steps of the longest.", "run_times": ["rough r²SCAN relaxations of a search, in our DFT code, 33 runs (168 to 169 atoms): 75 to 701 s each on 8 vCPUs (AMD EPYC, Intel Xeon).", "relaxations with a learned potential, and not DFT, 2 runs (169 atoms): 6 to 8 s each on one shared H100.", "r²SCAN relaxation and single point, in our DFT code, 5 runs (168 to 169 atoms): 193 to 319 s each on 8 vCPUs (AMD EPYC, Intel Xeon).", "single points in HSE06, DD-PBE0, HISS, with the search for lower states, in our DFT code, 3 runs (168 to 169 atoms): 38 to 51 s each on one H200.", "HSE06 relaxation and single point, in our DFT code, 3 runs (168 to 169 atoms): 25 to 32 s each on one H200.", "r²SCAN force constants by finite differences, in our DFT code, 3 runs (169 atoms): 226 to 503 s each on 8 vCPUs (AMD EPYC, Intel Xeon).", "the molecule H₂ in each method, in our DFT code (2 atoms): 68 s on one H200.", "rough r²SCAN relaxations of a search, in our DFT code, 27 runs (168 to 169 atoms): 97 to 2,919 s each on 4 vCPUs (AMD EPYC, Intel Xeon).", "single points in HSE06, DD-PBE0, HISS, with the search for lower states, in our DFT code (169 atoms): 42 s on one H100.", "HSE06 relaxation and single point, in our DFT code (169 atoms): 34 s on one H100.", "rough r²SCAN relaxations of a search, in our DFT code (168 atoms): 10 s on one H200.", "r²SCAN relaxation and single point, in our DFT code (168 atoms): 14 s on one H200.", "single points in r²SCAN, HSE06, DD-PBE0, HISS, with the search for lower states, in our DFT code (168 atoms): 137 s on one H200.", "single points in HSE06, with the search for lower states, in our DFT code (168 atoms): 41 s on one H200."]}